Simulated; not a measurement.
{"material": "amorphous Ta₂O₅", "defect": "I in place of O", "method": "These results are calculated by density functional theory, in the hybrid HSE06 unless a key names another functional. The film is modelled by 6 periodic cells, with no surface, which were chosen from 8 for a low energy and a wide gap. First the learned potential PET-MAD-S 1.6 quenched them from the melt at about 70 K/ps, with springs to keep hot anions from pairing. r²SCAN then aged each by keeping whichever of over 100 local disturbances lowered it, and r²SCAN+rVV10 relaxed it to zero stress. Plain r²SCAN then relaxed its atoms once more. Each site is a random O atom of a cell. The film only relaxes about the defect, and isn't melted or annealed with it, so an impurity that was there during growth may be bonded otherwise. Our plane-wave PAW DFT code relaxed each charge at fixed volume and spin, first in r²SCAN (500 eV) from distorted starts and from the neighbouring charges' structures, and then in HSE06 (450 eV) from the best of those, at Γ. Spin–orbit coupling and zero-point motion are left out. Charged cells have Kumagai and Oba's correction, and vertical levels that of Gake et al., both in our own code, with the film's dielectric constants from perturbation theory in r²SCAN, at Γ in one to three of its cells.", "known_error": "In our tests, mostly on vacancies, H and main-group guests in oxides and nitrides, a site's thermodynamic level in HSE06 moved by 0.05 eV in VASP at the same structures (root mean square), by 0.2 in a cell four times as large, and by 0.2 with 60% more starts, which moved a mean of six sites by 0.1. Most hardly moved, and a few by 1 eV or more. Those starts moved HSE06's vertical levels by 0.4 eV, and formation energies in both HSE06 and r²SCAN by 0.2, apart from two sites in Si₃N₄. Where we compared them, HSE06's gaps of such cells lay from about 1.5 eV under measured ones (SiO₂ and AlN) to about 1 over (Nb₂O₅), so whether a level near an edge is in a real film's gap isn't settled.", "check_against_measurements": "In HSE06, eleven vertical levels in amorphous oxides were 0.9 eV from measured absorption, photoemission and detrapping energies (root mean square), which misses our bar of 0.6, though an absorption also has the attraction that these leave out. The error in a change was 1.2 eV, against 2.1 for predicting none. HSE06's thermodynamic levels in two silicate glasses failed against redox potentials in melts: under 80% of pairs were in order, and changes were worse than predicting none. A melt compensates each charge and these cells don't, and the errors follow the defect's charge, by about 1 eV for each unit.", "definitions": "A level is the Fermi level at which two relaxed charges are equal in energy, whatever barrier lies between them. A vertical level keeps the atoms of its first charge, and has no attraction between electron and hole. Each method's edges are its own highest filled and lowest empty levels of the same cell with nothing added. They can be tail states, and they and the film's own traps can lie on the miscoordinated atoms that a fast quench leaves. U is the level at which a charge gains an electron less that at which it loses one. It is given only at sites where every carrier is on or beside the defect, so its mean needn't be the difference of the mean levels. A carrier counts as spread if under about half of it lies in a sphere of 15 atoms' volume. So small a cell can't hold a shallow, hydrogen-like state. A state with no unpaired electron is spin-restricted. Each method has its own state of each charge, which is the lowest that it found, except that one with a spread carrier has to be 0.7 eV lower to count, and one with a carrier trapped elsewhere 0.5 eV. Charges that weren't tried can be lower, as the film itself can trap further carriers. A bond is any contact within 0.45 Å of the covalent radii's sum that no third atom bridges at over 80°. Formation energies have the Fermi level at the method's own valence edge, and exchange atoms with solid I₂ and O₂ molecules. They leave out what the glass itself gained, where undoing the defect shows a gain. An atom's spin or share is that in its Voronoi cell.", "charges_tried": ["+1", "0", "−1"], "site": "5 of 6", "place_angstrom": [5.71, 1.5, 1.23], "bonds_of_the_O_that_was_there_in_r2scan": "Ta at 1.89, Ta at 2.03, Ta at 2.30 Å", "the_host_cells_atoms_by_number_of_bonds_in_r2scan": {"O": {"2": 46, "3": 28, "4": 1}, "Ta": {"5": 4, "6": 22, "7": 4}}, "structure_before_relaxing_made_from_the_r2scan_host": {"lattice_angstrom": [[11.188, -0.169, 0.145], [-0.169, 11.082, -0.002], [0.145, -0.003, 11.201]], "positions_angstrom": {"O1": [6.1, 0.51, 3.44], "O2": [3.11, 2.19, 7.35], "O3": [4.38, 4.87, 0.02], "O4": [6.13, 5.09, 5.58], "O5": [0.82, 10.47, 2.0], "O6": [4.6, 9.61, 4.82], "O7": [9.09, 10.78, 1.97], "O8": [0.57, 0.98, 8.39], "O9": [0.73, 4.13, 7.54], "O10": [9.71, 7.68, 3.4], "O11": [3.5, 2.63, 1.59], "O12": [9.59, 8.35, 9.29], "O13": [4.01, 9.97, 1.25], "O14": [8.76, 10.92, 9.41], "O15": [4.6, 9.09, 10.07], "O16": [3.33, 5.51, 2.93], "O17": [3.1, 0.1, 9.02], "O18": [4.59, 2.23, 10.13], "O19": [6.05, 4.83, 8.09], "O20": [6.39, 0.8, 9.21], "O21": [9.71, 0.14, 6.88], "O22": [9.81, 6.3, 5.38], "O23": [10.11, 3.0, 6.06], "O24": [3.86, 6.84, 5.2], "O25": [0.37, 4.98, 4.87], "O26": [10.15, 3.55, 3.37], "O27": [6.95, 10.17, 12.5], "O28": [2.79, 3.98, 9.33], "O29": [-0.03, 6.55, 7.56], "O30": [8.14, 2.35, 8.05], "O31": [9.14, 8.61, 0.85], "O32": [0.93, 9.66, 8.52], "O33": [7.57, 3.11, 5.21], "O34": [7.09, 9.66, 7.77], "O35": [0.01, 6.6, 10.35], "O36": [0.49, 1.55, 3.14], "O37": [0.89, 6.17, 2.88], "O38": [8.79, 1.08, 3.94], "O39": [1.52, 7.44, 5.15], "O40": [5.89, 5.18, 2.36], "O41": [2.36, 9.25, 3.44], "O42": [8.45, 7.59, 7.0], "O43": [1.82, 1.86, 10.88], "O44": [2.09, 7.64, 9.39], "O45": [1.74, 10.23, 5.74], "O46": [2.69, 7.3, 1.06], "O47": [7.92, 6.28, 9.79], "O48": [4.79, 10.83, 7.16], "O49": [7.19, 0.45, 6.14], "O50": [6.9, 3.79, 10.48], "O51": [0.43, 8.21, 1.3], "O52": [1.65, 4.66, 0.56], "O53": [2.71, 4.32, 5.5], "O54": [5.72, 6.98, 11.16], "O55": [10.16, 5.57, 1.59], "O56": [7.99, 1.14, 0.3], "O57": [3.09, 0.8, 3.71], "O58": [7.5, 2.82, 2.52], "O59": [0.53, 1.07, 5.44], "O60": [8.24, 5.35, 3.58], "O61": [7.25, 9.03, 10.39], "O62": [5.06, 3.07, 3.88], "O63": [3.33, 8.65, 7.23], "O64": [7.87, 9.23, 5.02], "O65": [10.68, -0.37, -0.19], "O66": [5.18, 7.85, 2.11], "O67": [5.91, 7.12, 8.54], "O68": [3.61, 5.64, 7.52], "O69": [5.64, 2.48, 7.24], "O70": [10.62, 9.77, 4.23], "O71": [2.04, 9.85, 10.88], "O72": [10.64, 8.9, 6.71], "O73": [8.71, 4.79, 7.34], "O74": [5.92, 7.94, 6.22], "Ta75": [8.67, 10.23, 11.2], "Ta76": [4.54, 1.67, 2.87], "Ta77": [6.48, 2.0, 10.72], "Ta78": [6.83, 4.14, 3.71], "Ta79": [2.9, 3.38, -0.1], "Ta80": [3.0, 8.69, 5.35], "Ta81": [2.57, 3.99, 7.44], "Ta82": [1.21, 0.3, 10.06], "Ta83": [7.77, 7.99, 8.67], "Ta84": [10.18, 5.46, 3.55], "Ta85": [0.65, 6.26, 0.85], "Ta86": [8.11, 0.46, 7.83], "Ta87": [3.06, 9.19, 9.05], "Ta88": [5.53, 8.94, 0.55], "Ta89": [11.35, 10.69, 7.07], "Ta90": [5.21, 6.3, 6.72], "Ta91": [6.24, 5.57, 9.9], "Ta92": [4.51, 6.12, 1.58], "Ta93": [7.18, 3.6, 6.96], "Ta94": [10.26, 9.18, 2.29], "Ta95": [4.57, 1.22, 8.19], "Ta96": [10.3, 2.02, 4.45], "Ta97": [7.61, 0.88, 2.38], "Ta98": [10.47, 4.8, 6.7], "Ta99": [0.14, 7.77, 8.89], "Ta100": [9.44, 8.26, 5.37], "Ta101": [1.36, 0.01, 3.9], "Ta102": [2.2, 5.79, 4.43], "Ta103": [6.16, 9.85, 5.91], "Ta104": [2.3, 9.15, 1.49], "I105": [5.71, 1.5, 1.23]}}, "gap_in_hse06_ev": 4.89, "gap_in_r2scan_ev": 3.77, "levels": [{"charges": "+1/0", "above_valence_edge_in_hse06_ev": 4.18, "below_conduction_edge_in_hse06_ev": 0.71, "above_valence_edge_in_r2scan_ev": 3.44, "notes_on_hse06": ["Here the spin changes on the atoms beside the I, and hardly on the I itself."]}, {"charges": "0/−1", "above_valence_edge_in_hse06_ev": 4.33, "below_conduction_edge_in_hse06_ev": 0.55, "above_valence_edge_in_r2scan_ev": 3.54, "notes_on_hse06": ["Here a carrier lies mainly on the film's atoms beyond the defect's first neighbours at charge −1, in a trap that the film has anyway or that the defect made."]}], "vertical_levels": [{"from_charge": "0", "to_charge": "+1", "above_valence_edge_in_hse06_ev": 3.34, "below_conduction_edge_in_hse06_ev": 1.55}], "states_in_hse06": [{"charge": "+1", "unpaired_electrons": 0, "lowest_of_the_charges_tried_at_fermi_levels": "below 4.18 eV", "formation_energy_in_r2scan_ev": 1.86, "correction_included_in_hse06_ev": 0.3, "bonds_of_the_added_I": "Ta at 2.73, Ta at 3.01 Å", "unpaired_electrons_tried_in_either_method": [0], "starts": {"HSE06": 1, "r²SCAN": 10}, "largest_force_ev_per_angstrom": 0.022, "relaxed_positions_of_atoms_that_moved_over_0.15_angstrom": {"O1": [6.6, -0.23, 3.8], "O2": [3.01, 2.16, 6.93], "O3": [4.35, 4.86, -0.14], "O5": [0.79, 10.59, 2.11], "O6": [4.5, 9.39, 4.68], "O8": [0.71, 1.06, 8.36], "O9": [0.95, 4.24, 7.14], "O11": [2.94, 3.17, 1.81], "O12": [9.53, 8.57, 9.3], "O13": [4.07, 9.78, 1.37], "O14": [8.29, 11.37, 9.68], "O16": [3.34, 5.8, 2.95], "O17": [3.18, 0.08, 8.9], "O18": [3.88, 2.86, 9.2], "O20": [6.08, 0.92, 9.03], "O21": [9.7, -0.03, 7.26], "O24": [3.75, 6.76, 5.33], "O25": [0.22, 4.92, 4.72], "O26": [10.06, 3.54, 3.19], "O28": [1.89, 4.17, 9.52], "O29": [-0.18, 6.5, 7.66], "O30": [7.98, 2.3, 8.24], "O35": [-0.09, 6.81, 10.4], "O36": [0.98, 1.91, 3.42], "O38": [9.1, 1.07, 4.0], "O40": [5.8, 5.0, 2.23], "O48": [4.81, 10.91, 6.73], "O50": [7.0, 3.75, 10.31], "O52": [1.7, 4.89, 0.55], "O53": [2.53, 4.0, 4.78], "O56": [8.02, 1.21, 0.62], "O57": [3.14, 0.8, 3.9], "O58": [7.23, 2.51, 2.73], "O59": [0.34, 0.89, 5.43], "O60": [8.11, 5.25, 3.48], "O62": [4.91, 3.1, 3.9], "O64": [7.99, 9.19, 5.12], "O65": [10.6, -0.21, -0.3], "O66": [5.36, 7.71, 2.06], "O68": [3.67, 5.32, 7.42], "O69": [5.63, 2.52, 7.0], "O70": [10.68, 9.64, 4.29], "O72": [10.73, 8.83, 6.81], "O74": [5.94, 7.95, 6.06], "Ta76": [3.14, 2.69, 3.55], "Ta77": [7.26, 1.89, 10.23], "Ta78": [6.65, 4.0, 3.72], "Ta79": [2.83, 3.48, -0.27], "Ta81": [2.64, 3.84, 7.82], "Ta84": [9.98, 5.45, 3.43], "Ta86": [7.95, 0.33, 7.73], "Ta95": [4.46, 1.25, 7.81], "Ta96": [10.47, 2.22, 4.45], "Ta97": [7.73, 0.68, 2.69], "Ta102": [2.04, 5.82, 4.32], "Ta103": [6.14, 9.9, 5.55], "I105": [4.94, 1.53, 0.63]}}, {"charge": "0", "unpaired_electrons": 1, "carriers": "on or beside the defect", "lowest_of_the_charges_tried_at_fermi_levels": "above 4.18 eV and below 4.33 eV", "formation_energy_in_r2scan_ev": 5.3, "bonds_of_the_added_I": "Ta at 2.75, Ta at 3.01 Å", "atoms_with_most_spin": [{"atom": "Ta77", "spin": 0.66, "from_the_added_atom_angstrom": 2.8, "bonds": "O at 1.93, O at 2.00, O at 2.02, O at 2.10, O at 2.22, I at 2.75 Å"}], "unpaired_electrons_tried_in_either_method": [1], "starts": {"HSE06": 1, "r²SCAN": 11}, "largest_force_ev_per_angstrom": 0.016, "relaxed_positions_of_atoms_that_moved_over_0.15_angstrom": {"O1": [6.6, -0.22, 3.81], "O2": [3.02, 2.16, 6.94], "O3": [4.32, 4.88, -0.15], "O5": [0.8, 10.59, 2.12], "O6": [4.49, 9.39, 4.7], "O7": [9.18, 10.7, 2.08], "O8": [0.71, 1.08, 8.37], "O9": [0.99, 4.28, 7.11], "O11": [2.93, 3.2, 1.82], "O12": [9.54, 8.55, 9.29], "O13": [4.08, 9.77, 1.37], "O14": [8.35, 11.35, 9.71], "O16": [3.35, 5.81, 2.96], "O17": [3.2, 0.09, 8.89], "O18": [3.91, 2.87, 9.21], "O19": [6.16, 4.89, 7.94], "O20": [6.13, 0.91, 8.96], "O21": [9.68, -0.03, 7.32], "O24": [3.75, 6.76, 5.33], "O25": [0.22, 4.86, 4.69], "O26": [10.03, 3.53, 3.16], "O28": [1.89, 4.14, 9.51], "O29": [-0.16, 6.51, 7.65], "O30": [8.03, 2.33, 8.2], "O35": [-0.08, 6.81, 10.39], "O36": [0.99, 1.92, 3.44], "O38": [9.13, 1.09, 4.01], "O40": [5.8, 4.98, 2.22], "O48": [4.82, 10.93, 6.7], "O50": [6.95, 3.79, 10.26], "O52": [1.69, 4.88, 0.53], "O53": [2.56, 4.0, 4.77], "O56": [8.06, 1.14, 0.67], "O57": [3.13, 0.79, 3.89], "O58": [7.26, 2.51, 2.75], "O59": [0.32, 0.9, 5.44], "O60": [8.11, 5.27, 3.46], "O64": [8.01, 9.2, 5.11], "O65": [10.63, -0.22, -0.26], "O66": [5.36, 7.7, 2.07], "O68": [3.71, 5.32, 7.44], "O69": [5.63, 2.56, 6.99], "O70": [10.69, 9.62, 4.3], "O72": [10.74, 8.83, 6.82], "O74": [5.96, 7.95, 6.03], "Ta76": [3.15, 2.67, 3.54], "Ta77": [7.31, 1.9, 10.25], "Ta78": [6.65, 4.01, 3.73], "Ta79": [2.84, 3.47, -0.27], "Ta81": [2.67, 3.84, 7.82], "Ta84": [9.98, 5.44, 3.42], "Ta86": [7.9, 0.35, 7.79], "Ta95": [4.5, 1.25, 7.81], "Ta96": [10.49, 2.26, 4.46], "Ta97": [7.76, 0.69, 2.71], "Ta102": [2.05, 5.81, 4.31], "Ta103": [6.15, 9.91, 5.54], "I105": [4.96, 1.54, 0.66]}}, {"charge": "−1", "unpaired_electrons": 2, "carriers": "some trapped elsewhere in the film", "lowest_of_the_charges_tried_at_fermi_levels": "above 4.33 eV", "formation_energy_in_r2scan_ev": 8.84, "correction_included_in_hse06_ev": -0.21, "bonds_of_the_added_I": "Ta at 2.75, Ta at 3.02 Å", "atoms_with_most_spin": [{"atom": "Ta77", "spin": 0.65, "from_the_added_atom_angstrom": 2.8, "bonds": "O at 1.94, O at 1.99, O at 2.01, O at 2.10, O at 2.21, I at 2.75 Å"}, {"atom": "Ta101", "spin": 0.46, "from_the_added_atom_angstrom": 5.1, "bonds": "O at 1.97, O at 2.02, O at 2.03, O at 2.09, O at 2.11, O at 2.20, O at 2.21 Å"}, {"atom": "Ta96", "spin": 0.14, "from_the_added_atom_angstrom": 6.7, "bonds": "O at 1.85, O at 1.87, O at 1.89, O at 1.96, O at 2.09 Å"}], "other_minima": [{"uncorrected_energy_over_this_in_hse06_ev": 0.21, "unpaired_electrons": 0}, {"uncorrected_energy_over_this_in_hse06_ev": 0.34, "unpaired_electrons": 2}, {"uncorrected_energy_over_this_in_hse06_ev": 0.43, "unpaired_electrons": 2, "carriers": "some away from the defect"}], "unpaired_electrons_tried_in_either_method": [0, 2], "starts": {"HSE06": 4, "r²SCAN": 26}, "largest_force_ev_per_angstrom": 0.035, "relaxed_positions_of_atoms_that_moved_over_0.15_angstrom": {"O1": [6.57, -0.24, 3.79], "O2": [3.01, 2.13, 6.94], "O3": [4.34, 4.87, -0.17], "O5": [0.78, 10.58, 2.1], "O6": [4.5, 9.37, 4.67], "O9": [0.93, 4.19, 7.18], "O11": [2.97, 3.21, 1.79], "O12": [9.53, 8.55, 9.3], "O13": [4.08, 9.76, 1.36], "O14": [8.36, 11.32, 9.68], "O16": [3.37, 5.79, 2.95], "O17": [3.19, 0.07, 8.89], "O18": [3.9, 2.85, 9.2], "O20": [6.11, 0.88, 8.94], "O21": [9.68, -0.05, 7.27], "O24": [3.75, 6.77, 5.33], "O28": [1.9, 4.14, 9.52], "O29": [-0.16, 6.48, 7.65], "O30": [8.0, 2.31, 8.17], "O35": [-0.09, 6.8, 10.4], "O36": [1.09, 2.04, 3.46], "O38": [9.04, 1.06, 4.0], "O40": [5.83, 4.99, 2.2], "O48": [4.79, 10.9, 6.69], "O50": [6.95, 3.77, 10.26], "O52": [1.71, 4.89, 0.53], "O53": [2.6, 4.04, 4.82], "O56": [8.06, 1.12, 0.64], "O57": [3.17, 0.84, 3.87], "O58": [7.26, 2.51, 2.69], "O59": [0.37, 0.95, 5.51], "O60": [8.15, 5.22, 3.45], "O64": [7.99, 9.16, 5.09], "O65": [10.62, -0.23, -0.26], "O66": [5.36, 7.69, 2.07], "O68": [3.67, 5.3, 7.41], "O69": [5.6, 2.54, 6.98], "O70": [10.66, 9.61, 4.33], "O72": [10.74, 8.81, 6.82], "O74": [5.95, 7.94, 6.04], "Ta76": [3.15, 2.71, 3.54], "Ta77": [7.31, 1.87, 10.23], "Ta78": [6.67, 3.99, 3.7], "Ta79": [2.85, 3.46, -0.27], "Ta81": [2.65, 3.81, 7.82], "Ta84": [10.03, 5.42, 3.45], "Ta86": [7.91, 0.33, 7.76], "Ta95": [4.49, 1.22, 7.8], "Ta96": [10.52, 2.11, 4.42], "Ta97": [7.73, 0.66, 2.68], "Ta102": [2.08, 5.83, 4.34], "Ta103": [6.15, 9.89, 5.53], "I105": [4.97, 1.52, 0.64]}}]}